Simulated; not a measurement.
{"formula": "Sr3Al2MoO9", "space_group": "P-3m1", "property": "phonon spectrum", "method": {"name": "harmonic phonons by finite displacements in r²SCAN", "program": "The DFT code for the forces and phonopy 4.13 for the interpolation, with our own scripts for the force constants and sums", "known_error": "In our tests of r²SCAN on insulators without moments, the highest optical frequency at Γ, without any longitudinal shift, was typically 1.3% from the measured one (91 crystals) and the entropy at 298 K 1.2% (62), with nine in ten within about 6 and 4%, but one soft polar mode was 30% too low."}, "notes": ["The force constants are from frozen waves at 4 distinct wavevectors, on a superlattice that is at least 10 Å across.", "The LO–TO splitting is from Born charges and ε∞ found by perturbation theory with r²SCAN.", "The sums over the modes are given whether or not the crystal survives to each temperature, and leave out anharmonicity and thermal expansion.", "An instability between the calculated wavevectors could be missed, as could a weak one to a uniform strain.", "The Debye temperature is that of a Debye spectrum with the same mean frequency, and can lie far from the usual one, which rests on the sound waves.", "The dispersion's lines are in the reciprocal axes of the conventional cell, and run from Γ up to the wave that doubles the primitive cell. A point with * is interpolated, which is least sure for the lowest branches, and can make a real mode imaginary. At ζ = 0 the longitudinal modes have their shift for that direction.", "The remaining notes are on the crystal's structure and ground state.", "The gap in r²SCAN is typically 20 to 30% too narrow, by our tests."], "values": {"has_imaginary_modes": false, "highest_frequency_cm-1": 834, "optical_frequencies_at_gamma_cm-1": [129, 129, 134, 140, 140, 140, 161, 161, 172, 175, 183, 183, 187, 187, 194, 301, 301, 302, 313, 313, 329, 348, 352, 352, 422, 422, 427, 451, 451, 467, 467, 498, 522, 573, 573, 602, 602, 663, 665, 665, 818, 828], "frequencies_at_zone_boundary_cm-1": {"A": [86, 86, 89, 89, 102, 106, 106, 131, 148, 152, 152, 163, 167, 167, 202, 206, 206, 263, 276, 280, 318, 318, 335, 335, 372, 372, 397, 397, 431, 431, 437, 480, 481, 481, 526, 570, 570, 572, 602, 602, 667, 667, 781, 800, 834], "M": [105, 109, 116, 120, 122, 124, 129, 137, 144, 152, 175, 195, 213, 222, 246, 256, 259, 264, 298, 308, 320, 344, 344, 357, 360, 365, 395, 405, 416, 426, 431, 462, 462, 490, 509, 565, 580, 602, 607, 652, 652, 661, 796, 796, 803], "L": [106, 115, 120, 122, 123, 129, 138, 151, 175, 184, 186, 190, 190, 205, 232, 237, 248, 250, 312, 331, 336, 341, 348, 350, 358, 359, 368, 414, 416, 419, 444, 450, 456, 476, 503, 546, 570, 612, 638, 652, 658, 668, 751, 806, 812]}, "dispersion_cm-1": {"(ζ, 0, 0)": {"ζ = 0": [0, 0, 0, 129, 131, 134, 140, 140, 140, 161, 172, 172, 175, 183, 183, 187, 194, 199, 301, 302, 308, 313, 329, 347, 348, 352, 422, 422, 427, 451, 451, 467, 467, 498, 522, 538, 573, 582, 602, 602, 663, 665, 778, 818, 828], "ζ = 1/4*": [67, 73, 121, 123, 128, 131, 134, 136, 146, 153, 169, 184, 192, 205, 208, 220, 244, 246, 297, 298, 318, 327, 328, 337, 357, 370, 398, 401, 420, 449, 455, 463, 467, 493, 506, 552, 576, 597, 605, 622, 663, 663, 784, 811, 816], "ζ = 1/2": [105, 109, 116, 120, 122, 124, 129, 137, 144, 152, 175, 195, 213, 222, 246, 256, 259, 264, 298, 308, 320, 344, 344, 357, 360, 365, 395, 405, 416, 426, 431, 462, 462, 490, 509, 565, 580, 602, 607, 652, 652, 661, 796, 796, 803]}, "(ζ, ζ, 0)": {"ζ = 0": [0, 0, 0, 129, 131, 134, 140, 140, 140, 161, 172, 172, 175, 183, 183, 187, 194, 199, 301, 302, 308, 313, 329, 347, 348, 352, 422, 422, 427, 451, 451, 467, 467, 498, 522, 538, 573, 582, 602, 602, 663, 665, 778, 818, 828], "ζ = 1/3*": [104, 114, 114, 118, 118, 126, 141, 141, 154, 184, 199, 199, 213, 213, 223, 268, 276, 276, 307, 307, 319, 333, 336, 336, 367, 373, 373, 429, 429, 434, 445, 451, 451, 503, 503, 562, 569, 610, 610, 653, 654, 654, 788, 799, 799], "ζ = 1/2": [105, 109, 116, 120, 122, 124, 129, 137, 144, 152, 175, 195, 213, 222, 246, 256, 259, 264, 298, 308, 320, 344, 344, 357, 360, 365, 395, 405, 416, 426, 431, 462, 462, 490, 509, 565, 580, 602, 607, 652, 652, 661, 796, 796, 803]}, "(0, 0, ζ)": {"ζ = 0": [0, 0, 0, 129, 129, 134, 140, 140, 140, 161, 161, 172, 183, 183, 187, 187, 194, 210, 301, 301, 302, 313, 313, 332, 352, 352, 422, 422, 427, 451, 451, 467, 467, 488, 522, 566, 573, 573, 602, 602, 665, 665, 769, 818, 828], "ζ = 1/4*": [50, 50, 96, 115, 115, 129, 134, 134, 134, 148, 150, 150, 166, 166, 201, 201, 207, 233, 295, 307, 310, 310, 331, 331, 348, 348, 424, 424, 432, 432, 433, 477, 477, 484, 524, 569, 572, 572, 602, 602, 666, 666, 774, 810, 832], "ζ = 1/2": [86, 86, 89, 89, 102, 106, 106, 131, 148, 152, 152, 163, 167, 167, 202, 206, 206, 263, 276, 280, 318, 318, 335, 335, 372, 372, 397, 397, 431, 431, 437, 480, 481, 481, 526, 570, 570, 572, 602, 602, 667, 667, 781, 800, 834]}}, "density_of_states": {"bin_width_cm-1": 50, "percent_of_modes": [0, 2, 17, 9, 8, 7, 9, 9, 8, 7, 4, 3, 6, 5, 0, 4, 3]}, "mean_frequency_cm-1": 364, "mean_frequency_by_element_cm-1": {"Sr": 142, "Al": 400, "Mo": 288, "O": 438}, "debye_temperature_of_the_mean_frequency_K": 698, "widest_gap_cm-1": 83, "branch_groups": [{"branches": 42, "range_cm-1": [0, 668], "kinetic_energy_percent": {"O": 58, "Sr": 21, "Al": 14}}, {"branches": 3, "range_cm-1": [751, 834], "kinetic_energy_percent": {"O": 92}}], "zero_point_energy_meV_per_atom": 67.7, "vibrational_free_energy_meV_per_atom": {"50 K": 68, "100 K": 66, "200 K": 58, "298 K": 42, "600 K": -42, "1000 K": -208}, "vibrational_entropy_J_per_K_mol_atoms": {"50 K": 0.9, "100 K": 4.2, "200 K": 12.0, "298 K": 18.8, "600 K": 33.7, "1000 K": 45.8}, "isochoric_heat_capacity_J_per_K_mol_atoms": {"50 K": 2.5, "100 K": 7.6, "200 K": 15.0, "298 K": 18.9, "600 K": 23.1, "1000 K": 24.2}, "isochoric_specific_heat_at_298_K_J_per_g_K": 0.51, "mean_on_site_force_constant_N_per_m": {"Sr": 122, "Al": 286, "Mo": 626, "O": 216}, "rms_displacement_along_one_axis_at_298_K_Å": {"Sr": 0.073, "Al": 0.06, "Mo": 0.05, "O": 0.077}, "rms_displacement_along_one_axis_at_0_K_Å": {"Sr": 0.038, "Al": 0.043, "Mo": 0.029, "O": 0.055}, "rms_displacement_by_axis_at_298_K_Å": {"Sr": {"c": 0.072, "perpendicular to c": 0.073}, "Al": {"c": 0.06, "perpendicular to c": 0.06}, "Mo": {"c": 0.05, "perpendicular to c": 0.051}, "O": {"c": 0.077, "perpendicular to c": 0.077}}}, "structure": {"cell": {"a": 5.422, "c": 6.67}, "sites": [["Sr", "1a", 0, 0, 0], ["Sr", "2d", "1/3", "2/3", 0.3167], ["Al", "2d", "1/3", "2/3", 0.8526], ["Mo", "1b", 0, 0, 0.5], ["O", "3e", 0.5, 0, 0], ["O", "6i", 0.167, 0.833, 0.6651]], "relaxed_in": "r²SCAN", "starting_structure": "a calculated one from the Alexandria database"}, "ground_state": {"method": "r²SCAN", "program": "dft", "energy_above_hull_meV_per_atom": 2, "magnetic_order": "none"}, "notes_on_the_results": {"notes": ["The optical frequencies at Γ are without the shift of the longitudinal modes, which takes none above the highest.", "The zone's boundary is listed only where a wave doubles the cell. The softest mode there has 67% of its kinetic energy on Sr and 24% on O, and moves the atoms mostly perpendicular to c. Sr moves furthest."]}, "run_times": {"this_property": ["r²SCAN single point (15 atoms, 144 k-points): 13 s on 4 vCPUs (AMD EPYC).", "r²SCAN single point, 56 runs: from 9 s (15 atoms, 144 k-points) to 24 s (30 atoms, 72 k-points) on 16 vCPUs (AMD EPYC), summing to 16 min.", "r²SCAN DFPT permittivity and Born charges with their ground state (15 atoms, 100 k-points, further k-points of its own for the field's response): 27 s on 16 vCPUs (AMD EPYC).", "phonopy, phonon spectrum and thermal properties from given force constants (15 atoms): 4 s on 4 vCPUs (AMD EPYC).", "phonopy, phonon density of states from given force constants (15 atoms): 3 s on 4 vCPUs (AMD EPYC).", "phonopy, phonon dispersion from given force constants (15 atoms): 2 s on 4 vCPUs (AMD EPYC).", "Together these used 4.3 vCPU-hours."]}}